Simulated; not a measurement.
{"property": "core-level binding energies and their shifts (XPS)", "surface": "bare NiSi(010), in the setting Pnma, whose b is the shortest axis", "species": "WCl5 (tungsten pentachloride), adsorbed whole. Its W is bonded to 2 Ni and 2 Si of the surface; 2 of its Cl are each bonded to 1 Ni of the surface; 2 of its Cl are each bonded to 1 Si of the surface.", "structure_from": "r²SCAN+rVV10 in our DFT code relaxed it, after a search with a learned potential. It's the lowest structure found in which the adsorbate stays whole, but the search also met a lower product of a reaction. In that functional it lies at -3.72 eV from the clean slab and the free adsorbate.", "series": ["Core levels after adsorption of compounds of W on bare NiSi(010), in the setting Pnma, whose b is the shortest axis, changing the ligands", "Core levels after adsorption of the compounds MCl5 on bare NiSi(010), in the setting Pnma, whose b is the shortest axis, changing the central atom M", "Core levels after adsorption of WCl5 on bare silicides and aluminides, changing the compound"], "slab": "The slab was cut from the bulk crystal, with 5 atomic layers. The lowest 2 are held at the bulk's places. Here its cell has 40 Ni, 40 Si, W and 5 Cl in all, on 1.13 nm², which makes 0.89 of the added species per nm². This five-layer slab takes a (1×2) distortion of up to 0.5 Å, which is calculated and not a measured one, and an adsorbate can change it. The clean face is metastable, as a rearranged form of a slab of 80 atoms lies about 0.1 eV lower in r²SCAN+rVV10.", "definition": "A binding energy is the energy that takes one electron out of that atom's core shell, with the other electrons relaxed and the nuclei held, as in the main line of an X-ray photoelectron spectrum (XPS). It counts from the Fermi level. For a shift from a gas, the clean face's work function is added. A shift is this line less the other, so that a positive one is a higher binding energy. Its initial-state part is the change in the depth of the shell's Kohn–Sham level without a hole, and its final-state part is the rest, which is negative where the hole is better screened. Satellites, multiplets and vibrations are left out.", "method": "Plane-wave PAW DFT in VASP 6.6.1, in r²SCAN, RPBE and PBEsol, all on that one structure, with a cutoff of 450 eV, real-space projectors, Gaussian smearing of 0.15 eV, a shifted 3×3 mesh, and the Coulomb kernel cut off across the vacuum. The PAW files are Ni, Si_GW, W_sv_GW and Cl_GW. Each energy is the difference of two self-consistent total energies, with and without the hole (ΔSCF). The hole is spherical and has no spin, and the rest of the core is frozen. The runs are spin-polarised, with a free moment. The electron goes to the Fermi level. Our own classical correction, for a charge and its mirror image with the calculated dipole, takes out the repulsion of the hole's periodic images. Charges are Bader's, from critic2, and count the hole's own. They're only a rough guide to a shift, since a hole makes its atom's basin swell, and the border between two atoms of one element moves easily. So a species' gain of Bader electrons overstates what the hole draws from the slab, most of all where its atom is bonded to the surface. A bond here is a distance within about 0.4 Å of the sum of two covalent radii.", "scale": "The calculation gives only differences, so each functional is made to match one measured line of each element, which no shift depends on: W 4f7/2 at 31.4 eV from the Fermi level in tungsten (as given by the X-Ray Data Booklet); Cl 2p3/2 at 207.39 eV in HCl gas (as given by Beach, 1985); Ni 2p3/2 at 852.8 eV from the Fermi level in NiAl (as given by Hsu et al., 1988); Si 2p3/2 at 107.1 eV in SiH4 gas (our estimate from the 107.3 eV that Ozaki et al., 2016 give for Si 2p, which we take for the doublet's centre).", "known_errors": "Our lab check was on faces of metals, clean and with atoms or small molecules. r²SCAN missed 19 measured shifts of the substrate's own top atoms by 0.07 eV on average, or 20% of their mean size (RPBE by 0.06 eV and PBEsol by 0.06 eV), and by 0.1 at most, and had the right sign in 15 of the 15 of 0.2 eV or more. It missed 34 binding energies by 0.20 eV on average, or 0.05% (RPBE by 0.26 eV and PBEsol by 0.27 eV), and by 0.7 at most. In a change of those from one species or surface to another it missed by 0.29 eV, or 23% of the changes' mean size. That met our own marks. It had no case like this one, with such a species on this sort of substrate, so these values' errors may be larger. A transition metal's own line in a compound is less sure: r²SCAN missed 6 measured shifts of Ti, Cr, Fe and Co between gases by 0.45 eV on average, or 18% (HSE06 by 0.30 eV). The scale of W and Ni is set in a metallic crystal, and carries over to other materials less well. On such scales r²SCAN's binding energies of gases were off from measurements by -0.1 to +0.1 eV for Sn, -1.2 to -0.3 eV for Ti, -1.1 to -0.3 eV for Cr, +0.3 to +0.4 eV for Fe and +0.2 to +0.9 eV for Co (at most 0.3%), and no other element was tested. A distance between such a line and another element's has that error too, and shifts between like compounds should be surer. On the molecules by which we chose the PAW files, r²SCAN's shifts differed on average from those of all-electron PySCF, whose whole core relaxes, by 0.07 eV for W (1%; 4 molecules; 0.03 eV in the final-state part alone), 0.09 eV for Cl (3%; 7 molecules; 0.03 eV in the final-state part alone), 0.08 eV for Ni (8%; 3 molecules; 0.23 eV in the final-state part alone) and 0.18 eV for Si (7%; 6 molecules; 0.11 eV in the final-state part alone). In tests on Al, Cu or Ru, a line moved by 0.02 eV on average and 0.07 at most with the holes twice as far apart, at the same coverage (6 holes, in PBEsol); by 0.01 eV on average and 0.02 at most with a finer k-mesh (6 holes, in PBEsol); by 0.04 eV on average and 0.14 at most with a cutoff of 600 eV and exact projectors (6 holes, in r²SCAN). At the top of a tall species the holes' distance moved one by 0.11 eV. No thicker slab of a metal was tested. No shift of a surface species from a free molecule was checked against measurements, and such a one also has the error of the face's vacuum level. The lines are for this coverage, and include the field of the species in the other cells. In three PBEsol tests outside metals, a quarter of the coverage moved a line by 0.14 to 0.37 eV, or 14 to 27% of the species' change to the vacuum level. A line also depends on its structure: bonds 0.02 Å shorter moved one molecule's Hf 4f by 0.22 eV.", "not_calculated": "The lines of 2 further sorts of atom in or beside the species.", "substrate": {"about": "Its own lines are of a hole in a supercell of 96 atoms of the bulk crystal, at the slab's calculated lattice. The scales' crystals have lattices of their own, so even a pure metal's line can differ a little from the one that sets its scale.", "binding_energy_eV": {"Ni 2p3/2": {"r²SCAN": 853.74, "RPBE": 853.68, "PBEsol": 853.66}, "Si 2p3/2": {"r²SCAN": 99.57, "RPBE": 99.68, "PBEsol": 99.77}}, "clean_face's_work_function_eV": {"r²SCAN": 4.72, "RPBE": 4.54, "PBEsol": 4.73}, "work_function_with_the_species_in_r²SCAN_eV": 5.43}, "lines": [{"line": "W 4f7/2", "atom": "W1", "which_is": "W in WCl5, bonded to 5 Cl, and to 2 Si and 2 Ni of the surface", "atoms_like_it_with_itself": 1, "bond_lengths_ang": {"Cl": [2.31, 2.41, 2.49, 2.61, 2.62], "surface Si": [2.53, 2.79], "surface Ni": [3.08, 3.2]}, "height_over_the_clean_face's_outermost_heavy_atom_ang": 1.9, "doubt": "The atom has a moment, so its measured line is split by the hole's spin, and this is only about the mean of those parts.", "binding_energy_eV": {"r²SCAN": 32.09, "RPBE": 31.98, "PBEsol": 31.92}, "shifts": [{"from": "free WF6's W bonded to 6 F", "eV": {"r²SCAN": -9.06, "RPBE": -8.66, "PBEsol": -8.53}, "initial-state_part_in_r²SCAN_eV": -4.77, "final-state_part_in_r²SCAN_eV": -4.29}], "in_r²SCAN": {"bader_charge_without_and_with_the_hole_e": [1.43, 0.96], "species'_gain_of_bader_electrons_with_the_hole": 1.26, "moment_without_and_with_the_hole_muB": [1.38, 0.69], "correction_for_the_hole's_images_already_included_eV": 0.0}}, {"line": "Cl 2p3/2", "atom": "Cl2", "which_is": "Cl in WCl5, bonded to W, and to Si of the surface", "atoms_like_it_with_itself": 2, "bond_lengths_ang": {"W": [2.62], "surface Si": [2.22]}, "height_over_the_clean_face's_outermost_heavy_atom_ang": 2.0, "binding_energy_eV": {"r²SCAN": 199.13, "RPBE": 199.14, "PBEsol": 199.17}, "shifts": [{"from": "free HCl's Cl bonded to H", "eV": {"r²SCAN": -3.54, "RPBE": -3.71, "PBEsol": -3.49}, "initial-state_part_in_r²SCAN_eV": 0.54, "final-state_part_in_r²SCAN_eV": -4.08}], "in_r²SCAN": {"bader_charge_without_and_with_the_hole_e": [-0.68, -0.09], "species'_gain_of_bader_electrons_with_the_hole": 0.55, "range_of_the_like_atoms'_initial-state_shifts_from_this_one_eV": [0.0, 0.18], "correction_for_the_hole's_images_already_included_eV": -0.01}}, {"line": "Cl 2p3/2", "atom": "Cl3", "which_is": "Cl in WCl5, bonded to W, and to Ni of the surface", "atoms_like_it_with_itself": 2, "bond_lengths_ang": {"W": [2.61], "surface Ni": [2.37]}, "height_over_the_clean_face's_outermost_heavy_atom_ang": 2.0, "binding_energy_eV": {"r²SCAN": 198.17, "RPBE": 198.27, "PBEsol": 198.33}, "shifts": [{"from": "free HCl's Cl bonded to H", "eV": {"r²SCAN": -4.5, "RPBE": -4.58, "PBEsol": -4.33}, "initial-state_part_in_r²SCAN_eV": -0.15, "final-state_part_in_r²SCAN_eV": -4.35}], "in_r²SCAN": {"bader_charge_without_and_with_the_hole_e": [-0.55, -0.03], "species'_gain_of_bader_electrons_with_the_hole": 0.6, "correction_for_the_hole's_images_already_included_eV": -0.01}}, {"line": "Cl 2p3/2", "atom": "Cl4", "which_is": "Cl in WCl5, bonded to W", "atoms_like_it_with_itself": 1, "bond_lengths_ang": {"W": [2.31]}, "height_over_the_clean_face's_outermost_heavy_atom_ang": 4.1, "doubt": "The hole draws much of an electron from the slab, although it lies over 4 Å above the surface. That state may be weak in a spectrum, whose main line would then lie higher.", "binding_energy_eV": {"r²SCAN": 197.81, "RPBE": 197.85, "PBEsol": 197.85}, "shifts": [{"from": "free HCl's Cl bonded to H", "eV": {"r²SCAN": -4.86, "RPBE": -5.0, "PBEsol": -4.8}, "initial-state_part_in_r²SCAN_eV": -1.03, "final-state_part_in_r²SCAN_eV": -3.83}], "in_r²SCAN": {"bader_charge_without_and_with_the_hole_e": [-0.51, 0.02], "species'_gain_of_bader_electrons_with_the_hole": 0.87, "correction_for_the_hole's_images_already_included_eV": -0.08}}, {"line": "Ni 2p3/2", "atom": "Ni5", "which_is": "surface Ni bonded to 4 Si, and to Cl and W of the species", "atoms_like_it_with_itself": 1, "bond_lengths_ang": {"Si": [2.26, 2.29, 2.32, 2.39], "species Cl": [2.26], "species W": [3.08]}, "height_over_the_clean_face's_outermost_heavy_atom_ang": 0.2, "binding_energy_eV": {"r²SCAN": 852.93, "RPBE": 852.91, "PBEsol": 852.92}, "shifts": [{"from": "the substrate's own line", "eV": {"r²SCAN": -0.81, "RPBE": -0.77, "PBEsol": -0.75}, "initial-state_part_in_r²SCAN_eV": -0.72, "final-state_part_in_r²SCAN_eV": -0.09}], "in_r²SCAN": {"bader_charge_without_and_with_the_hole_e": [-0.29, 0.07], "correction_for_the_hole's_images_already_included_eV": 0.0}}, {"line": "Si 2p3/2", "atom": "Si6", "which_is": "surface Si bonded to 4 Ni and Si, and to Cl and W of the species", "atoms_like_it_with_itself": 1, "bond_lengths_ang": {"Ni": [2.29, 2.37, 2.38, 2.41], "Si": [2.44], "species Cl": [2.22], "species W": [2.79]}, "height_over_the_clean_face's_outermost_heavy_atom_ang": 0.1, "binding_energy_eV": {"r²SCAN": 100.03, "RPBE": 100.06, "PBEsol": 100.15}, "shifts": [{"from": "the substrate's own line", "eV": {"r²SCAN": 0.46, "RPBE": 0.39, "PBEsol": 0.38}, "initial-state_part_in_r²SCAN_eV": 0.36, "final-state_part_in_r²SCAN_eV": 0.1}], "in_r²SCAN": {"bader_charge_without_and_with_the_hole_e": [0.6, -0.15], "correction_for_the_hole's_images_already_included_eV": 0.0}}, {"line": "Ni 2p3/2", "atom": "Ni7", "which_is": "surface Ni bonded to 6 Si, and to W of the species", "atoms_like_it_with_itself": 1, "bond_lengths_ang": {"Si": [2.3, 2.33, 2.36, 2.38, 2.4, 2.53], "species W": [3.2]}, "height_over_the_clean_face's_outermost_heavy_atom_ang": -1.3, "binding_energy_eV": {"r²SCAN": 853.34, "RPBE": 853.28, "PBEsol": 853.27}, "shifts": [{"from": "the substrate's own line", "eV": {"r²SCAN": -0.4, "RPBE": -0.4, "PBEsol": -0.4}, "initial-state_part_in_r²SCAN_eV": -0.3, "final-state_part_in_r²SCAN_eV": -0.1}], "in_r²SCAN": {"bader_charge_without_and_with_the_hole_e": [-0.44, -0.04], "correction_for_the_hole's_images_already_included_eV": 0.0}}, {"line": "Ni 2p3/2", "atom": "Ni8", "which_is": "surface Ni bonded to 4 Si, and to Cl of the species", "atoms_like_it_with_itself": 1, "bond_lengths_ang": {"Si": [2.24, 2.25, 2.29, 2.39], "species Cl": [2.37]}, "height_over_the_clean_face's_outermost_heavy_atom_ang": 0.1, "binding_energy_eV": {"r²SCAN": 852.84, "RPBE": 852.81, "PBEsol": 852.81}, "shifts": [{"from": "the substrate's own line", "eV": {"r²SCAN": -0.9, "RPBE": -0.87, "PBEsol": -0.86}, "initial-state_part_in_r²SCAN_eV": -0.83, "final-state_part_in_r²SCAN_eV": -0.07}], "in_r²SCAN": {"bader_charge_without_and_with_the_hole_e": [-0.32, 0.05], "correction_for_the_hole's_images_already_included_eV": 0.0}}], "agreement_of_the_functionals": {"shifts_whose_sign_they_agree_on": 8, "shifts_whose_sign_they_disagree_on": 0, "their_mean_span": "0.17 eV, or 6% of the shifts' mean size"}, "clean_face's_top_atoms'_binding_energies_in_r²SCAN_eV": ["Si bonded to 4 Ni and Si, 0.0 Å deep: 98.99", "Ni bonded to 4 Si, 0.0 Å deep: 852.90", "Si bonded to 5 Ni, 0.0 Å deep: 99.49", "Ni bonded to 5 Si, 0.1 Å deep: 852.82", "Ni bonded to 6 Si, 1.4 Å deep: 853.49", "Si bonded to 6 Ni and Si, 1.7 Å deep: 99.35", "Ni bonded to 6 Si, 2.0 Å deep: 853.55"], "structure": {"about": "In Å, with z along the outward normal. The atoms with lines are numbered, and the rest of the species and the slab's nearest atoms follow.", "cell_ang": [[10.179, 0.0, 0.0], [0.0, 11.095, 0.0], [0.0, 0.0, 21.0]], "atoms": ["W1 0.00 0.00 0.00", "Cl2 -2.61 -0.19 0.07", "Cl3 1.15 2.35 0.08", "Cl4 -0.25 0.49 2.24", "Ni5 0.03 -2.57 -1.69", "Si6 1.79 -1.11 -1.83", "Ni7 0.16 -0.04 -3.19", "Ni8 2.47 3.03 -1.77", "Cl 2.42 -0.52 0.22", "Cl -0.34 -2.33 0.52", "Si -3.31 -1.06 -1.85", "Si 4.23 1.66 -1.97", "Si 3.48 3.99 -3.53", "Si 0.96 -3.50 -3.53", "Si 1.03 2.20 -3.35", "Si -1.42 -1.71 -3.29", "Si -0.86 1.53 -1.82", "Si -0.76 1.05 -5.07", "Ni 2.64 -3.32 -2.06", "Si -0.74 -4.82 -1.97", "Si 1.84 5.33 -1.97", "Ni 2.68 0.54 -3.34", "Si 3.63 -1.66 -3.33", "Si 1.73 -0.58 -5.10", "Ni 0.01 3.85 -1.94", "Ni -2.39 0.52 -3.37", "Ni -2.51 -3.31 -2.03", "Ni 5.17 3.77 -2.04", "Ni 0.06 -2.10 -5.14", "Ni 2.61 2.57 -5.14"]}, "run_times": ["the ground state of a slab in VASP, in PBEsol and then RPBE and then r²SCAN (86 atoms): 3,532 s on 16 vCPUs (AMD EPYC).", "a core hole of a slab in VASP, in PBEsol and then RPBE and then r²SCAN, 8 runs (86 atoms): 3,278 to 9,004 s each on 16 vCPUs (AMD EPYC, Intel Xeon)."]}